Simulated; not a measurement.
{"series": "On bare bixbyite Y₂O₃(111), one Y atom takes one CF₃COO after another", "what_changes": "their number", "about": "These values are gathered from the members' own records, and the series may have further members that aren't given here. A pair of members is compared in the methods that have both. The methods disagree on it if two put it in opposite orders, each by more than any stated margin, and it's otherwise too close to tell if one is within that margin. Signs are counted likewise. A percentage is null where the mean size is within the margin. Agreement between methods doesn't show that they're right.", "quantities": [{"quantity": "the energy to take up the last ligand from its acid, in eV", "methods_and_checks": ["A model of a step in thermal atomic layer etching. Materials and reagents are varied systematically, so this pair needn't be a known or workable etch. Each value is the energy of its equation's right side less the left, so a large positive one is a very unfavourable step. What isn't in square brackets is a gas. Each gas is the one written molecule, though some would condense or form dimers, as those of Al and Ga do strongly. Plane-wave PAW DFT, with no zero-point terms. Learned potentials proposed the structures, r²SCAN+rVV10 converged them, and any other method is a single point on those. RPBE has no dispersion term, so can put a state that dispersion binds, as it does a large adsorbed molecule, far too high. This sort missed our check against whether acetylacetone etches oxide powders continuously, a little or not at all, which tests only an order. Over 9 cases, the energy of an atom's whole removal from one flat face in r²SCAN+rVV10 put 7 of 20 like pairs (35%) in the measured order, where the mark was 75% and chance gives 50%. So these energies alone don't tell which oxides an acid etches. No other acid was tested. Split afterwards, 4 of 6 pairs of one valence were right, but only 3 of the other 14. The likely reason is that these energies lack the entropy of the gas that is used up, and so favour a metal that takes more ligands. With two or more ligands on the atom, one search alone can miss a far lower form. "], "members": [{"member": "1", "note": "[surface] + CF₃COOH → [Y with 1 CF₃COO, 1 H]. By a learned potential, the surface with 1 CF₃COO on its Y atom and 1 H on its O atoms is metastable by about 0.7 eV.", "r²SCAN+rVV10": -3.09, "HSE06-D3(BJ)": -3.06, "rev-vdW-DF2": -2.76, "RPBE": -2.0, "ωB97M-V": -3.21}, {"member": "2", "note": "[Y with 1 CF₃COO, 1 H] + CF₃COOH → [Y with 2 CF₃COO, 2 H]. With 2 CF₃COO, 1 of the surface's own O has changed site. That state's energy includes this, on which the methods can differ much. By a learned potential, the surface with 1 CF₃COO on its Y atom and 1 H on its O atoms is metastable by about 0.7 eV.", "r²SCAN+rVV10": -2.8, "HSE06-D3(BJ)": -2.59, "rev-vdW-DF2": -2.47, "RPBE": -1.52, "ωB97M-V": -2.89}, {"member": "3", "note": "[Y with 2 CF₃COO, 2 H] + CF₃COOH → [Y with 3 CF₃COO, 3 H]. With 2 CF₃COO, 1 of the surface's own O has changed site. That state's energy includes this, on which the methods can differ much. With 3 CF₃COO, 2 of the surface's own O have changed site. That state's energy includes this, on which the methods can differ much. By a learned potential, the surface with 3 CF₃COO on its Y atom and 3 H on its O atoms is metastable by about 0.9 eV.", "r²SCAN+rVV10": -2.45, "HSE06-D3(BJ)": -2.22, "rev-vdW-DF2": -2.09, "RPBE": -1.13, "ωB97M-V": -2.41}], "agreement": {"margin": 0.03, "all methods but RPBE": {"on_each_member's_sign": {"agree": 3, "disagree": 0}, "on_each_pair's_order": {"agree": 3, "disagree": 0}}, "all methods": {"on_each_member's_sign": {"agree": 3, "disagree": 0}, "on_each_pair's_order": {"agree": 3, "disagree": 0}}, "HSE06-D3(BJ) against r²SCAN+rVV10": {"on_each_member's_sign": {"agree": 3, "disagree": 0}, "on_each_pair's_order": {"agree": 3, "disagree": 0}, "mean_difference": 0.157, "mean_absolute_difference_as_percent_of_the_mean_size": 5.6, "mean_absolute_difference_in_changes_between_members_as_percent_of_their_mean_size": 31.3}, "rev-vdW-DF2 against r²SCAN+rVV10": {"on_each_member's_sign": {"agree": 3, "disagree": 0}, "on_each_pair's_order": {"agree": 3, "disagree": 0}, "mean_difference": 0.34, "mean_absolute_difference_as_percent_of_the_mean_size": 12.2, "mean_absolute_difference_in_changes_between_members_as_percent_of_their_mean_size": 4.7}, "ωB97M-V against r²SCAN+rVV10": {"on_each_member's_sign": {"agree": 3, "disagree": 0}, "on_each_pair's_order": {"agree": 3, "disagree": 0}, "mean_difference": -0.0567, "mean_absolute_difference_as_percent_of_the_mean_size": 3.0, "mean_absolute_difference_in_changes_between_members_as_percent_of_their_mean_size": 25.0}, "RPBE against r²SCAN+rVV10": {"on_each_member's_sign": {"agree": 3, "disagree": 0}, "on_each_pair's_order": {"agree": 3, "disagree": 0}, "mean_difference": 1.23, "mean_absolute_difference_as_percent_of_the_mean_size": 44.2, "mean_absolute_difference_in_changes_between_members_as_percent_of_their_mean_size": 35.9}}}]}